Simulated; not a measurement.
{"formula": "FeAlH3", "space_group": "Cmcm", "property": "band gap", "method": {"name": "HSE06, without phonons or spin–orbit coupling, but for the values that name the coupling", "program": "dft", "known_error": "In our tests on eight compounds of Cr, Fe, Co or Ni without moments, HSE06's gap was always wider than the measured one, by 0.5 to 2.3 eV, about as much as it lay above plain r²SCAN's."}, "notes": ["If this gap lies between the filled and the empty d levels of Fe, HSE06 may overstate it, since in pyrite it sets such levels over 1 eV farther apart than GW does (Zhang and Jiang, 2021, Front. Chem. 9, 747972).", "HSE06's band edges were sought on its k-mesh, at points where the ground state's bands lie at or near their edges, and where its own levels pointed to a narrower gap. So a place that symmetry doesn't fix is usually taken from those bands, and is only rough.", "Coordinates of k are in the reciprocal axes of the conventional cell."], "structure": {"cell": {"a": 2.801, "b": 12.616, "c": 4.09}, "sites": [["Fe", "4c", 0, 0.0819, 0.25], ["Al", "4c", 0, 0.4212, 0.25], ["H", "4c", 0, 0.643, 0.25], ["H", "8f", 0, 0.1731, 0.0037]], "relaxed_in": "r²SCAN+rVV10", "starting_structure": "a calculated one from the Alexandria database"}, "values": {"band_gap_eV": 1.18, "gap_type": "indirect, but nearly direct", "valence_top_at": "near k = (0.47, 1, 0)", "conduction_bottom_at": "near k = (0.48, 0, 0)", "least_direct_gap_eV": 1.2, "least_direct_gap_at": "zone-boundary point k = (0.5, 0.5, 0)", "band_gap_with_spin_orbit_eV": 1.18}, "ground_state": {"method": "r²SCAN+rVV10", "program": "dft", "energy_above_hull_meV_per_atom": 86, "band_gap_eV": 0.31, "magnetic_order": "none"}, "notes_on_the_results": {"notes": ["At their nearest, the two edges' k-points lie 0.11 Å⁻¹ apart.", "Spin–orbit coupling doesn't change the gap in r²SCAN on this structure, and so is taken not to change HSE06's."]}, "run_times": {"this_property": ["HSE06 single point with band energies (10 atoms, 288 k-points, bands at 4 k-points): 11 s on 16 vCPUs (Intel Xeon).", "r²SCAN single point, 2 runs (10 atoms): 6 s (120 k-points) and 11 s (560 k-points) on 4 vCPUs (Intel Xeon).", "r²SCAN single point with band energies (10 atoms, 336 k-points, bands at 291 k-points): 8 s on 16 vCPUs (Intel Xeon).", "r²SCAN single point with band energies (10 atoms, 336 k-points, bands at 20 k-points): 6 s on 4 vCPUs (Intel Xeon).", "r²SCAN+SOC single point with band energies (10 atoms, 240 k-points, with a search for the band edges over many further k-points): 5 s on 16 vCPUs (Intel Xeon).", "Together these used 7.9 vCPU-minutes.", "Of these, the runs added for a study of the band edges with spin–orbit coupling (methods run: r²SCAN, r²SCAN+SOC) used 5.0 vCPU-minutes.", "A calculation may also rest on runs that weren't added for it."]}}